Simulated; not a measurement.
{"formula": "V2CrB6", "space_group": "P6/mmm", "property": "relaxed structure and formation energy", "method": {"name": "r²SCAN", "program": "dft", "known_error": "On magnetic metals in our tests, it missed measured formation enthalpies by 0.08 eV per atom and volumes by 2% on average. Its competing phases and elements may have used any of our builds. Put on one zero, their energies agreed within 0.13 meV per atom in nine of ten, but about one magnetic run in fifty ended in another state."}, "notes": ["A learned potential took the relaxation's first steps, and DFT finished it. No distortion of lower symmetry was looked for, except any that an order of spins or orbitals brings, so the crystal may be unstable against one.", "The hull is built from a list of measured and predicted phases of these elements, in the same method. Most of those were relaxed by a learned potential and then loosely by DFT, which in a few left the potential's cell as it was.", "In our tests the cohesive energies of 22 transition metals missed by 0.4 eV per atom on average, and a compound carries its elements' errors in proportion.", "The states at the Fermi level are averaged over about 0.1 eV.", "The formation energy is relative to bcc V, antiferromagnetic bcc Cr and α-rhombohedral B.", "Our list of phases has no other structure of this formula, so none was compared.", "r²SCAN puts the magnetic metals Cr, Fe and Co too low in energy beside many of their compounds, so one that has been made can seem unstable, most of all where that element is among its competing phases. In our tests, the formation energies of CoSb, Co₂P, Zr₂Co, HfCo₂, FeGe, FeSi and Cr₃Si lay about 0.1 to 0.2 eV per atom above measured ones, but those of Pt's alloys with Cr or Fe (CrPt₃, FePt, FePt₃ and Fe₃Pt) lay about as far below.", "r²SCAN can give a metal moments that are too large, or that the real one lacks, and can choose the wrong order."], "caution": "Some of these results are doubtful; see the notes after them.", "structure": {"cell": {"a": 5.154, "c": 3.037}, "sites": [["V", "2c", "1/3", "2/3", 0], ["Cr", "1a", 0, 0, 0], ["B", "6k", 0.3326, 0, 0.5]], "relaxed_in": "r²SCAN", "before_relaxation": {"source": "a calculated one from the Alexandria database", "space_group": "P6/mmm", "cell": {"a": 5.165, "c": 3.032}, "sites": [["V", "2c", "1/3", "2/3", 0], ["Cr", "1a", 0, 0, 0], ["B", "6k", 0.3322, 0, 0.5]]}}, "values": {"formation_energy_eV_per_atom": -0.627, "energy_above_hull_meV_per_atom": 6, "cohesive_energy_eV_per_atom": 6.18, "band_gap_eV": 0.0, "states_at_fermi_level_per_eV_per_atom": 0.4, "unenhanced_sommerfeld_coefficient_mJ_per_K2_per_mol_of_atoms": 0.94, "density_g_per_cm3": 5.2, "volume_Å3_per_atom": 7.76, "magnetic_order": "ferromagnetic", "kind_of_order_is_decided_in_this_method": false, "net_moment_μB_per_formula_unit": 1.5, "dimensions_of_bonding": 3, "is_polar": false, "nearest_neighbours_Å": {"B–B": 1.71, "Cr–B": 2.29, "V–B": 2.29}, "neighbours": {"V": "12 B at 2.29 Å, 5 V (3 at 2.98 and 2 at 3.04 Å) and 3 Cr at 2.98 Å", "Cr": "12 B at 2.29 Å, 6 V at 2.98 Å and 2 Cr at 3.04 Å", "B": "3 B (2 at 1.71 and 1 at 1.73 Å), 2 Cr at 2.29 Å and 4 V at 2.29 Å"}, "lowest_mixture_of_other_formulas": [{"formula": "VCrB4", "space_group": "P6/mmm", "share_of_atoms": 0.667, "formation_energy_eV_per_atom": -0.562, "structure_is_from": "the Materials Project"}, {"formula": "VB2", "space_group": "P6/mmm", "share_of_atoms": 0.333, "formation_energy_eV_per_atom": -0.774, "structure_is_from": "the Materials Project"}], "energy_above_that_mixture_meV_per_atom": 6}, "notes_on_the_results": {"notes": ["The relaxed crystal is itself among the listed phases, one from Alexandria.", "The magnetic order is undecided, since the lowest states are too close to rank with confidence."]}, "run_times": {"relaxation_and_ground_state": ["The learned potential PET-OMat, first guess at the structure, which DFT may not use (9 atoms): 12 s on 4 vCPUs (AMD EPYC).", "r²SCAN single point, 7 runs: from 6 s (9 atoms, 588 k-points, light settings) to 17 s (9 atoms, 1,600 k-points, spin-polarised) on 4 vCPUs (AMD EPYC), summing to 67 s.", "r²SCAN single point, 7 runs (spin-polarised): from 7 s (18 atoms, 288 k-points, light settings) to 23 s (36 atoms, 144 k-points, light settings) on 16 vCPUs (AMD EPYC), summing to 76 s.", "r²SCAN relaxation, 3 runs (spin-polarised): from 9 s (18 atoms, 294 k-points, 6 steps) to 11 s (18 atoms, 270 k-points, 5 steps) on 16 vCPUs (AMD EPYC), summing to 30 s.", "r²SCAN single point, 4 runs (9 atoms, spin-polarised, light settings): from 23 s (539 k-points) to 31 s (588 k-points) on 4 vCPUs (AMD EPYC), summing to 1.9 min.", "r²SCAN single point with band energies (9 atoms, 1,600 k-points, bands at 272 k-points, spin-polarised): 9 s on 16 vCPUs (AMD EPYC).", "Together these used 43 vCPU-minutes."]}}